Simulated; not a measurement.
{"formula": "C10H20O2", "space_group": "P2_1", "property": "effective masses", "method": {"name": "r²SCAN+rVV10 without spin–orbit coupling or phonons, as the bare bands' conductivity masses, averaged over each edge's carriers at 300 K", "program": "The DFT code and BoltzTraP2 26.3.1"}, "notes": ["A carrier's mass is the harmonic mean over directions.", "The distance to the next band is the least at one k-point, among the states within 0.1 eV of the edge.", "A density-of-states mass gives the effective density of states at 300 K, and can lie under the conductivity mass where a band isn't parabolic.", "Values are capped at 50 mₑ. A heavier mass is only rough, and the interpolation's noise can make it far too light.", "Coordinates of k are in the reciprocal axes of the conventional cell.", "The remaining notes are on the crystal's structure and ground state.", "In a crystal of molecules, the gap in r²SCAN+rVV10 was typically 35 to 45% narrower than by G₀W₀ in our tests."], "caution": "Some of these results are doubtful; see the notes after them.", "structure": {"cell": {"a": 9.061, "b": 6.037, "c": 9.828, "beta": 114.44}, "sites": [["C", "2a", 0.0145, 0, 0.1498], ["C", "2a", 0.1856, 0.0778, 0.2447], ["C", "2a", 0.1852, 0.8217, 0.5853], ["C", "2a", 0.1956, 0.3028, 0.3201], ["C", "2a", 0.2454, 0.1521, 0.7506], ["C", "2a", 0.2926, 0.1143, 0.1604], ["C", "2a", 0.3164, 0.9861, 0.6772], ["C", "2a", 0.3716, 0.3804, 0.3656], ["C", "2a", 0.4403, 0.2365, 0.274], ["C", "2a", 0.4673, 0.8741, 0.7943], ["H", "2a", 0.0147, 0.8377, 0.1009], ["H", "2a", 0.0484, 0.6161, 0.9414], ["H", "2a", 0.0578, 0.4859, 0.7852], ["H", "2a", 0.08, 0.9103, 0.5049], ["H", "2a", 0.1108, 0.4172, 0.2381], ["H", "2a", 0.1393, 0.2313, 0.6643], ["H", "2a", 0.1444, 0.7246, 0.6572], ["H", "2a", 0.161, 0.2949, 0.4142], ["H", "2a", 0.2049, 0.0652, 0.8271], ["H", "2a", 0.2264, 0.7068, 0.5225], ["H", "2a", 0.2287, 0.2213, 0.0634], ["H", "2a", 0.2458, 0.9543, 0.3326], ["H", "2a", 0.3247, 0.9611, 0.1197], ["H", "2a", 0.3555, 0.08, 0.6024], ["H", "2a", 0.3761, 0.5567, 0.3413], ["H", "2a", 0.384, 0.6026, 0.8546], ["H", "2a", 0.4333, 0.2714, 0.9263], ["H", "2a", 0.4445, 0.3597, 0.4854], ["H", "2a", 0.4502, 0.5041, 0.1378], ["H", "2a", 0.4771, 0.6121, 0.6525], ["O", "2a", 0.3564, 0.3232, 0.8268], ["O", "2a", 0.4252, 0.749, 0.897]], "relaxed_in": "r²SCAN+rVV10", "starting_structure": "a measured one from the Crystallography Open Database"}, "values": {"electron_mass_mₑ": 2.2, "electron_masses_by_direction_mₑ": {"at 7° from c": 1.2, "at 7° from the normal to the bc plane": 3.0, "along b": 5.0}, "electron_density_of_states_mass_mₑ": 2.7, "effective_density_of_conduction_states_at_300_K_per_cm3": 1.1e+20, "conduction_bottom_at": "Γ", "distance_to_the_next_conduction_band_eV": 0.21, "hole_mass_mₑ": 28, "hole_masses_by_direction_mₑ": {"along b": 19, "at 4° from a": 21, "at 4° from the normal to the ab plane": "over 50"}, "hole_density_of_states_mass_mₑ": 19, "effective_density_of_valence_states_at_300_K_per_cm3": 2.2e+21, "valence_top_at": "near k = (0.5, 0.4, 0)", "distance_to_the_next_valence_band_eV": 0.0}, "ground_state": {"method": "r²SCAN+rVV10", "program": "dft", "energy_above_hull_meV_per_atom": 84, "magnetic_order": "none"}, "notes_on_the_results": {"notes": ["Holes, whose edge lies at a point near k = (0.5, 0.4, 0): 19.3 mₑ along b, 20.8 at 4° from a and 120 at 4° from the normal to the ab plane, with a harmonic mean of 27.8. Their density-of-states mass, with all bands and valleys, is 19.5 mₑ. At the edge's own wavevector, the next band lies 0.03 eV lower. Among the states within 0.1 eV of the edge, that vertical distance falls to zero.", "The remaining notes are on the crystal's structure and ground state.", "Its volume ends 6% smaller than in the measured structure from which it began. The calculation leaves out thermal and zero-point expansion."], "on_the_method": {"known_error": "We have no test on crystals of molecules or on bands as narrow as its holes', whose masses depend strongly on the functional, and whose real carriers often hop as small polarons."}}, "run_times": {"this_property": ["r²SCAN+rVV10 single point with band energies, 6 runs (64 atoms, 24 k-points): from 10 s (bands at 1 k-point) to 78 s (bands at 320 k-points) on 16 vCPUs (AMD EPYC), summing to 4.2 min.", "BoltzTraP2, band interpolation and Boltzmann transport (64 atoms, 6 bands, 345 irreducible k-points): 5 s on 4 vCPUs (AMD EPYC).", "Together these used 67 vCPU-minutes."]}}